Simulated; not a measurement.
{"formula": "Mn(PO4)F", "space_group": "P-1", "property": "refractive index and optical absorption", "method": {"name": "r²SCAN+U by independent particles, moved to HSE06's gap, without excitons, local fields, phonons or spin–orbit coupling", "program": "dft", "known_error": "We have no test on magnets, and in our tests on 54 other crystals with direct gaps over 1.2 eV, it missed the refractive index measured below the gap by 3% on average."}, "notes": ["The onsets share the error of HSE06's gap. In our tests on 44 magnetic insulators of 3d metals, HSE06 missed the measured gap, mostly an edge of absorption, by 0.7 eV on average, and was usually too wide.", "Coordinates of k are in the reciprocal axes of the conventional cell.", "The remaining notes are on the crystal's structure and ground state.", "In our tests on oxides, the gap in r²SCAN with a U missed measured ones by 0.5 eV on average, and was about as often too wide as too narrow.", "r²SCAN+U can choose the wrong magnetic order, or give one to a crystal that really has none."], "caution": "Some of these results are doubtful; see the notes after them.", "structure": {"cell": {"a": 5.014, "b": 5.062, "c": 7.04, "alpha": 109.58, "beta": 106.96, "gamma": 97.06}, "sites": [["Mn", "1a", 0, 0, 0], ["Mn", "1h", 0.5, 0.5, 0.5], ["P", "2i", 0.0599, 0.3805, 0.7364], ["O", "2i", 0.1458, 0.1658, 0.8395], ["O", "2i", 0.1617, 0.6906, 0.9088], ["O", "2i", 0.2051, 0.3467, 0.569], ["O", "2i", 0.2687, 0.7052, 0.3782], ["F", "2i", 0.3537, 0.183, 0.2323]], "relaxed_in": "r²SCAN+U (U = 1.7 eV on Mn)", "starting_structure": "a calculated one from the Materials Project"}, "values": {"refractive_index_at_long_wavelengths": 2.12, "electronic_permittivity": 4.5, "refractive_index_at_589_nm": 2.49, "refractive_index_at_589_nm_by_polarisation": {"at 48° from a": 2.24, "at 33° from b": 2.44, "at 16° from c": 2.77}, "birefringence_at_long_wavelengths": 0.28, "birefringence_at_589_nm": 0.529, "abbe_number": null, "onset_of_direct_absorption_at_1_per_μm_eV": 2.08, "onset_above_band_gap_eV": 0.16, "onset_of_direct_absorption_at_10_per_μm_eV": 2.7, "direct_absorption_at_589_nm_per_μm": 1.6, "efficiency_of_an_ideal_solar_cell_0.5_μm_thick_by_direct_absorption_percent": 19.1}, "ground_state": {"method": "r²SCAN+U", "program": "dft", "energy_above_hull_meV_per_atom": 31, "magnetic_order": "ferromagnetic"}, "notes_on_the_results": {"notes": ["Every transition is moved up by 1.17 eV, which makes the least direct gap 2.05 eV, as in HSE06. The band gap in HSE06 is 1.92 eV, and without a phonon or the flip of a spin nothing is absorbed between the two.", "The transition across r²SCAN+U's least direct gap, at the zone-boundary point k = (0.5, −0.5, 0), is forbidden or nearly so: its Kane energy 2|p|²/m is under 0.01 eV. The first transition at that point whose mean Kane energy is 1 eV or more lies 2.63 eV higher.", "Some polarisation reaches 1 per μm at 2.06 eV, and at 2.16 eV all of them do, a spread of 0.09 eV. The first polarisation lies at 25° from c and the last at 29° from a, 78° apart.", "Up to 9 eV, the mean ε₂, smoothed, has peaks of 1.7 at 2.8 eV, 5.5 at 4.4 eV and 3.4 at 6.1 eV.", "Light of 589 nm lies above the direct gap, so the index there is the real part of a complex one, which we haven't tested and which can change fast with the wavelength. The mean index rises by 0.0247 from 656 to 486 nm, for an Abbe number of 60.4, which doesn't count, since the crystal absorbs at or near those wavelengths.", "Sunlight (AM1.5G) offers 16.4 mA/cm² above the band gap of 1.92 eV, of which a film 500 nm thick on a mirror, with no reflection at its front, absorbs 12.9 by direct transitions. With only the radiative loss of a perfect absorber with that gap, a film's efficiency would be 19.1%. That is as uncertain as the absorption near the edge.", "The shift exceeds the gap that it corrects, so the strength of the absorption near the edge is uncertain. Where that absorption is strong, the index is uncertain too, even at long wavelengths. In a magnet one shift for all transitions is crude, and those within an ion's own shell, which colour many such crystals, are missing."]}, "run_times": {"this_property": ["HSE06 single point with band energies (14 atoms, 48 k-points, bands at 8 k-points, spin-polarised): 40 s on 16 vCPUs (AMD EPYC).", "r²SCAN+U single point with independent-particle optics, 2 runs (14 atoms, 288 k-points, spin-polarised): 47 s (1 k-point for the optics, 28 empty bands) and 7.3 min (47 empty bands) on 16 vCPUs (AMD EPYC).", "Together these used 2.3 vCPU-hours."]}}